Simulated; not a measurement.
{"material": "amorphous SiO₂/largely crystalline HfO₂ with an oxide layer of 50% Dy and 50% La, at 3.6×10¹⁴ cations/cm²", "family": "thinner and thicker dipole layers between amorphous silica and largely crystalline hafnia", "design": {"dopant": "La", "codopant": "Dy", "share": 50, "cations": 4}, "added_cations_1e14_per_cm2": {"Dy": 1.81, "La": 1.81}, "method": "Learned potentials made this structure. NEP89 quenched the two films, and PET-MAD relaxed them, and then, with every mass set to 25 u, melted the middle of the stack at 5000 K, held it at 3200 K for 4.5 ps, cooled it to 1400 K in 9 ps and then to 100 K, and relaxed it. r²SCAN in our DFT code at 500 eV (PAW, Γ point, dipole correction) then relaxed it for up to 12 steps, towards 0.12 eV/Å. Atoms tagged 0 stayed where the potentials put them, and those tagged 2 moved as one body. The undoped stacks' and crystalline oxides' values were calculated beforehand in our DFT code, with the same PAW files. A threshold shift is the vacuum step of a blank, which is the same stack with a layer of HfO₂, less this stack's. The learned potential is poor for open 4f shells, so it melted Y in place of Dy, and only the DFT relaxation tells the two apart. There Dy is trivalent, with its 4f electrons held in the core, so their levels are left out of the gap. The blank's layer has as many cations as this one. What HSE06 adds to the blank is taken from a blank with eight. No cell was tested for whether bonds still join the silica to the hafnia.", "check_against_measurements": "At this dose the method failed its check. With La, Al and Y, mean shifts from the blank were 0.165 V off, where predicting no shift gives 0.166, though the three came out in the measured order. From the stack with no layer, which wasn't the check's zero, they were 0.05 V off. The measured values were interpolated or scaled from other doses, and the other elements and quantities are unchecked at this one. Measured with Dy alone, in other stacks: about −0.25 V from a 1 nm cap, of which an unknown share reached the interface (Van Elshocht et al., Journal of Vacuum Science and Technology B 27, 209, 2009). Measured with La alone, in other stacks: −55 mV for each 10¹⁴/cm² (Suarez-Segovia et al., IEEE Electron Device Letters), and −0.35 V from a cap of unknown dose (Sato et al., VLSI Symposium 2008).", "limits": "There is no silicon channel, gate metal or fixed charge, and the layer was put at the interface by hand. The potentials have no explicit long-range electrostatics. PET-MAD's energies favour large dipoles more than r²SCAN's do, so it probably exaggerates differences between layers. The slab's free faces can set its gap. The melt's height is fixed by an assumed volume for each oxide, which the added thickness mostly repeats.", "note": "This is one small glass. Its step scatters from glass to glass by 0.6 to 1.2 V, depending on the layer, so only the mean of many is a prediction. A state's shares are as our DFT code divides it among the atoms, and another division would give other shares.", "caution": "Some of these results are doubtful; see the notes after them.", "zero_of_the_shifts": "The blank only adds HfO₂ to HfO₂, which should shift nothing, yet its vacuum step lies 0.21 ± 0.05 V from that of the stack with no layer, for an unknown cause. So the zero of these shifts is unsure by about that much, and those from the blank were mostly more negative than the measured ones.", "threshold_shift_of_all_cells_V": {"mean": -0.312, "standard_error": 0.072, "cells": 128, "mean_from_the_stack_with_no_layer": -0.099}, "r2SCAN": {"vacuum_step_hafnia_less_silica_eV": -0.432, "slab_gap_eV": 4.248, "highest_filled_state_shares": {"Si": 0.0, "O": 0.93, "Hf": 0.04, "La": 0.02, "Dy": 0.0}, "lowest_empty_state_shares": {"Si": 0.28, "O": 0.65, "Hf": 0.02, "La": 0.02, "Dy": 0.02}, "threshold_shift_V": -0.17, "largest_force_left_eV_per_angstrom": 1.249, "dopants": {"Dy": {"effective_coordination_number": 4.97, "oxygen_bond_angstrom": 2.196, "share_of_its_oxygens_on_Si": 0.27, "share_of_its_oxygens_on_Hf": 0.73}, "La": {"effective_coordination_number": 5.22, "oxygen_bond_angstrom": 2.434, "share_of_its_oxygens_on_Si": 0.2, "share_of_its_oxygens_on_Hf": 0.8}}, "Si_O_Si_bridges": 45, "oxygens_on_one_Si": 6, "O_O_bonds": 0}, "structure_from_the_learned_potentials": {"cell_angstrom": [10.5, 10.5, 28.0], "elements": "Si Si O O O O O Si O O Si O O O Si O O O Si O O Si Si O O O O Si O O O O Si O Si O Si O Si O O O O O Si O Si Si Si O O Si Si O O O O O O Si O O O O O Si O Si Si O Si O O O O Hf O Hf Hf Hf O O O O O O Hf Hf Hf O O O Hf Hf Hf O O O O O Hf O O O O Hf Hf O O Hf O Hf O O O Hf Hf O O O Hf Hf O O Hf O Hf Hf O Hf O Hf O O O O O O O O O O O O La O O O La O Dy O Dy O", "tags": "0001110101000000110010010001101100011110110111111000000001011011000101102221221221121121121221121121222211112222121212121211112221221111111122221111111111", "positions_angstrom": [[7.484, 8.54, 6.234], [7.099, 0.85, 6.223], [1.597, 6.34, 5.892], [5.687, 0.604, 12.031], [5.813, 4.479, 12.143], [10.246, 1.507, 11.241], [4.735, 9.194, 8.901], [3.144, 6.794, 13.406], [6.748, 2.186, 5.356], [3.934, 7.222, 17.382], [2.865, 2.581, 6.359], [6.34, 3.605, 7.467], [8.898, 7.745, 6.281], [1.711, 3.65, 5.922], [1.023, 4.974, 6.534], [5.766, 0.5, 7.123], [3.45, 5.465, 12.482], [8.376, 4.95, 11.917], [5.43, 6.338, 5.998], [4.28, 2.982, 5.719], [7.338, 2.539, 11.091], [6.027, 9.98, 8.373], [9.657, 0.68, 8.053], [8.519, 4.908, 14.492], [5.428, 6.012, 7.613], [2.886, 7.628, 7.849], [1.308, 4.886, 8.136], [4.243, 4.216, 11.847], [0.953, 6.657, 10.493], [9.919, 5.189, 6.342], [6.647, 0.37, 9.58], [10.078, 6.639, 13.475], [6.574, 5.019, 8.25], [10.076, 2.051, 8.847], [5.82, 3.424, 5.926], [1.74, 2.745, 10.242], [6.963, 0.962, 11.048], [3.956, 2.764, 12.522], [1.37, 8.078, 11.189], [6.456, 7.503, 5.568], [3.908, 1.389, 10.308], [10.25, 4.363, 10.041], [7.07, 8.876, 7.782], [0.189, 9.25, 11.459], [7.128, 4.184, 11.26], [6.719, 4.762, 9.807], [8.6, 5.949, 13.249], [4.078, 1.227, 11.962], [9.72, 10.461, 10.909], [3.097, 2.569, 7.959], [2.08, 8.963, 5.763], [1.762, 10.338, 6.593], [2.645, 7.499, 6.244], [8.332, 1.097, 7.243], [2.472, 10.2, 8.037], [7.482, 9.965, 5.423], [10.321, 6.966, 8.292], [2.5, 8.745, 10.23], [4.007, 6.961, 5.555], [0.446, 5.707, 9.289], [3.163, 0.279, 12.822], [2.395, 1.121, 5.838], [9.521, 10.157, 9.313], [3.953, 4.011, 10.223], [0.201, 0.15, 6.923], [9.241, 6.435, 7.171], [7.943, 5.784, 7.863], [0.156, 2.751, 10.153], [3.154, 8.936, 8.771], [8.192, 10.476, 11.603], [3.202, 2.687, 9.586], [5.884, 4.93, 5.27], [5.563, 4.204, 20.713], [5.565, 7.705, 20.707], [8.09, 0.711, 20.908], [0.144, 7.812, 18.558], [8.087, 7.709, 20.904], [4.306, 0.704, 22.291], [5.757, 0.634, 18.585], [9.556, 4.207, 22.303], [2.836, 7.702, 20.898], [1.287, 4.104, 16.588], [4.363, 2.129, 18.297], [0.316, 0.718, 20.709], [0.769, 3.022, 13.876], [1.521, 6.035, 18.917], [4.308, 4.203, 22.296], [8.026, 2.546, 17.168], [5.418, 7.911, 18.551], [5.596, 2.457, 22.67], [2.557, 6.337, 14.859], [0.312, 4.205, 20.72], [9.556, 7.708, 22.291], [7.879, 6.018, 17.265], [8.017, 9.298, 16.244], [3.157, 2.45, 22.725], [1.365, 9.431, 19.09], [9.209, 6.346, 18.695], [0.348, 9.459, 22.654], [1.737, 9.171, 14.944], [1.724, 9.455, 21.186], [0.314, 7.704, 20.709], [2.84, 0.708, 20.9], [3.157, 9.453, 22.712], [9.532, 9.496, 17.89], [0.246, 0.62, 18.509], [5.373, 4.016, 18.544], [6.744, 7.786, 17.092], [8.406, 5.963, 22.724], [9.56, 0.709, 22.294], [5.567, 0.715, 20.711], [1.72, 2.455, 21.199], [0.909, 7.297, 16.765], [5.596, 9.456, 22.658], [4.53, 9.72, 17.9], [6.972, 5.957, 21.196], [2.665, 2.452, 17.156], [8.088, 4.208, 20.916], [6.765, 2.505, 19.056], [3.158, 5.958, 22.722], [2.505, 5.969, 16.888], [6.975, 9.459, 21.195], [1.584, 2.408, 19.016], [6.368, 5.941, 18.928], [0.143, 7.935, 14.936], [7.155, 0.67, 17.08], [4.305, 7.702, 22.286], [1.72, 5.952, 21.198], [8.409, 9.458, 22.722], [10.104, 3.84, 15.145], [0.346, 5.96, 22.67], [6.972, 2.459, 21.201], [3.319, 1.293, 15.681], [9.139, 4.382, 17.012], [6.437, 9.505, 14.968], [9.489, 9.573, 14.877], [3.7, 4.396, 17.476], [6.73, 9.426, 19.177], [9.415, 2.178, 18.521], [1.066, 1.141, 16.82], [8.408, 2.457, 22.73], [5.596, 5.956, 22.663], [0.348, 2.454, 22.673], [2.836, 4.204, 20.913], [3.901, 9.493, 15.618], [6.659, 4.171, 17.03], [8.917, 7.368, 16.077], [7.506, 7.118, 13.12], [1.196, 0.868, 14.268], [9.124, 2.195, 15.545], [0.118, 4.226, 18.572], [1.989, 7.67, 12.614], [6.278, 8.765, 13.054], [4.405, 7.802, 13.6]]}, "structure_after_r2SCAN": {"cell_angstrom": [10.5, 10.5, 28.0], "elements": "Si Si O O O O O Si O O Si O O O Si O O O Si O O Si Si O O O O Si O O O O Si O Si O Si O Si O O O O O Si O Si Si Si O O Si Si O O O O O O Si O O O O O Si O Si Si O Si O O O O Hf O Hf Hf Hf O O O O O O Hf Hf Hf O O O Hf Hf Hf O O O O O Hf O O O O Hf Hf O O Hf O Hf O O O Hf Hf O O O Hf Hf O O Hf O Hf Hf O Hf O Hf O O O O O O O O O O O O La O O O La O Dy O Dy O", "tags": "0001110101000000110010010001101100011110110111111000000001011011000101102221221221121121121221121121222211112222121212121211112221221111111122221111111111", "positions_angstrom": [[7.484, 8.54, 6.234], [7.099, 0.85, 6.223], [1.597, 6.34, 5.892], [5.835, 0.865, 11.927], [5.724, 4.175, 12.177], [10.36, 1.436, 11.209], [4.735, 9.194, 8.901], [2.924, 6.614, 13.353], [6.748, 2.186, 5.356], [3.275, 7.344, 17.233], [2.865, 2.581, 6.359], [6.34, 3.605, 7.467], [8.898, 7.745, 6.281], [1.711, 3.65, 5.922], [1.023, 4.974, 6.534], [5.766, 0.5, 7.123], [3.321, 5.297, 12.438], [8.187, 5.002, 11.978], [5.43, 6.338, 5.998], [4.28, 2.982, 5.719], [7.524, 2.622, 10.856], [6.027, 9.98, 8.373], [9.657, 0.68, 8.053], [7.638, 5.433, 14.526], [5.428, 6.012, 7.613], [2.886, 7.628, 7.849], [1.308, 4.886, 8.136], [4.138, 4.049, 11.86], [0.972, 6.616, 10.437], [9.919, 5.189, 6.342], [6.689, 0.365, 9.542], [9.68, 6.542, 13.491], [6.574, 5.019, 8.25], [10.076, 2.051, 8.847], [5.82, 3.424, 5.926], [1.73, 2.797, 10.214], [7.101, 1.056, 10.944], [3.719, 2.588, 12.485], [1.341, 8.035, 11.135], [6.456, 7.503, 5.568], [3.834, 1.274, 10.237], [10.191, 4.357, 10.024], [7.07, 8.876, 7.782], [0.154, 9.179, 11.387], [7.041, 4.179, 11.224], [6.585, 4.891, 9.835], [8.078, 6.212, 13.135], [4.164, 1.136, 11.861], [9.759, 10.427, 10.844], [3.097, 2.569, 7.959], [2.08, 8.963, 5.763], [1.762, 10.338, 6.593], [2.645, 7.499, 6.244], [8.332, 1.097, 7.243], [2.472, 10.2, 8.037], [7.482, 9.965, 5.423], [10.321, 6.966, 8.292], [2.515, 8.715, 10.232], [4.007, 6.961, 5.555], [0.417, 5.677, 9.272], [3.69, -0.186, 12.65], [2.395, 1.121, 5.838], [9.547, 10.114, 9.26], [3.992, 3.9, 10.213], [0.201, 0.15, 6.923], [9.241, 6.435, 7.171], [7.943, 5.784, 7.863], [0.149, 2.755, 10.16], [3.154, 8.936, 8.771], [8.275, 10.571, 11.531], [3.183, 2.632, 9.573], [5.884, 4.93, 5.27], [4.894, 4.37, 20.328], [4.896, 7.87, 20.321], [7.421, 0.876, 20.522], [-0.551, 7.972, 18.177], [7.418, 7.875, 20.519], [3.637, 0.87, 21.905], [5.146, 0.802, 18.18], [8.887, 4.372, 21.917], [2.167, 7.867, 20.512], [0.6, 4.274, 16.244], [3.737, 2.253, 17.865], [-0.353, 0.883, 20.323], [0.062, 3.381, 13.48], [0.812, 6.193, 18.569], [3.639, 4.368, 21.91], [7.403, 2.742, 16.712], [4.851, 8.067, 18.154], [4.927, 2.622, 22.285], [2.202, 6.208, 14.715], [-0.357, 4.37, 20.334], [8.887, 7.873, 21.906], [7.255, 6.159, 16.685], [7.352, 9.494, 15.932], [2.488, 2.616, 22.339], [0.701, 9.589, 18.717], [8.54, 6.509, 18.216], [-0.321, 9.625, 22.268], [1.055, 9.52, 14.421], [1.056, 9.621, 20.8], [-0.355, 7.869, 20.323], [2.171, 0.873, 20.514], [2.488, 9.618, 22.326], [8.859, 9.688, 17.58], [-0.427, 0.772, 18.191], [4.775, 4.189, 18.152], [6.106, 7.914, 16.629], [7.738, 6.128, 22.338], [8.891, 0.874, 21.908], [4.898, 0.88, 20.326], [1.052, 2.62, 20.813], [0.398, 7.597, 16.398], [4.927, 9.621, 22.272], [4.012, 9.885, 17.374], [6.303, 6.123, 20.81], [2.019, 2.641, 16.818], [7.419, 4.373, 20.531], [6.134, 2.681, 18.654], [2.489, 6.123, 22.336], [1.89, 6.127, 16.699], [6.306, 9.625, 20.809], [0.919, 2.583, 18.652], [5.748, 6.084, 18.503], [-0.422, 8.228, 14.655], [6.558, 0.869, 16.66], [3.636, 7.868, 21.9], [1.051, 6.117, 20.813], [7.74, 9.624, 22.337], [9.538, 4.299, 14.776], [-0.322, 6.125, 22.284], [6.303, 2.624, 20.815], [2.564, 1.578, 15.249], [8.496, 4.526, 16.669], [5.864, 9.704, 14.604], [8.854, 9.85, 14.609], [3.032, 4.523, 17.208], [6.128, 9.605, 18.775], [8.749, 2.323, 18.09], [0.396, 1.288, 16.503], [7.74, 2.623, 22.344], [4.927, 6.122, 22.277], [-0.321, 2.62, 22.287], [2.168, 4.369, 20.528], [3.251, 9.839, 15.098], [5.982, 4.291, 16.576], [8.392, 7.652, 15.78], [7.237, 7.48, 12.586], [0.146, 1.217, 14.163], [8.572, 2.545, 15.06], [-0.567, 4.36, 18.215], [1.83, 7.552, 12.565], [5.628, 8.885, 12.747], [4.167, 7.598, 13.588]]}, "notes_on_the_results": {"known_limit": "Where our DFT code holds a lanthanide's 4f shell in the core, it uses pslibrary's PAW files with an added f projector. That projector was set by agreement with VASP, so a repeat in VASP isn't wholly independent. "}, "run_times": ["melt and quench of 2 cells with the learned potential PET-MAD, 64 runs (154 atoms): 1,974 to 5,751 s each on 4 vCPUs (AMD EPYC, Intel Xeon).", "r²SCAN relaxation in our DFT code, 128 runs (154 atoms): 101 to 719 s each on 16 vCPUs (AMD EPYC, Intel Xeon).", "HSE06 single point in our DFT code, 4 runs (154 atoms): 476 to 935 s each on 16 vCPUs (AMD EPYC, Intel Xeon)."]}